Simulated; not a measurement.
{"formula": "BaZr4(PO4)6", "space_group": "R-3", "property": "Seebeck coefficient against doping and temperature", "of": {"carriers": "electrons"}, "method": {"name": "Boltzmann equation at a constant relaxation time, on HSE06's bands with spin–orbit coupling, as our own script fitted them to its levels and r²SCAN's", "program": "The DFT code and BoltzTraP2 26.3.1", "known_error": "In our only tests with gaps over 1 eV in r²SCAN, on three oxides and TiCoSb, whose gaps reach 2.2 eV, it fell short of all 14 measured coefficients, typically by a third. Our checks add no k-points between the lines that a note describes, so a value can occasionally be off by several times what they show, above all where many bands cross near an edge, as in a supercell."}, "notes": ["Each mass is that of one parabolic band with as many electrons and the same conductivity or Seebeck coefficient.", "The values without an axis are for grains of all orientations side by side.", "While one sign of carrier conducts, the coefficient depends on how the relaxation time changes with energy, and not on its length. The second set of values has scattering in proportion to the density of states, which in doped crystals missed measurements by more, nearly always falling short, and sometimes had the wrong sign.", "Doping only moves the Fermi level in the static crystal's bands, which is crude at 10²¹ per cm³. Phonon drag and polarons are left out, and whether the crystal can be so doped or so heated isn't calculated.", "The remaining notes are on the crystal's structure and ground state.", "The gap in r²SCAN is typically 20 to 30% too narrow, by our tests."], "caution": "Some of these results are doubtful; see the notes after them.", "values": {"net_doping_per_cm3": [1e+18, 1e+19, 1e+20, 1e+21], "seebeck_coefficient_microvolt_per_K": {"300 K": [-705, -507, -309, -114], "600 K": [-763, -565, -366, -168], "900 K": [-800, -602, -403, -206]}, "seebeck_coefficient_with_scattering_by_density_of_states_microvolt_per_K": {"300 K": [-669, -470, -273, -84], "600 K": [-743, -545, -347, -152], "900 K": [-785, -587, -388, -192]}, "seebeck_coefficient_by_axis_microvolt_per_K": {"a": {"300 K": [-692, -494, -295, -94], "600 K": [-750, -552, -353, -155], "900 K": [-792, -594, -396, -200]}, "c": {"300 K": [-719, -521, -324, -132], "600 K": [-775, -576, -378, -179], "900 K": [-806, -608, -409, -210]}}, "conductivity_over_relaxation_time_1e18_per_ohm_m_s": {"300 K": [0.0037, 0.037, 0.36, 2.8], "600 K": [0.0021, 0.021, 0.2, 1.7], "900 K": [0.0014, 0.014, 0.14, 1.2]}, "conductivity_over_relaxation_time_by_axis_1e18_per_ohm_m_s": {"a": {"300 K": [0.0029, 0.029, 0.28, 2.0], "600 K": [0.0014, 0.014, 0.14, 1.1], "900 K": [0.00093, 0.0092, 0.091, 0.8]}, "c": {"300 K": [0.0054, 0.054, 0.53, 4.4], "600 K": [0.0033, 0.033, 0.33, 2.9], "900 K": [0.0024, 0.024, 0.23, 2.1]}}, "fermi_level_above_the_conduction_band_bottom_eV": {"300 K": [-0.16, -0.1, -0.04, 0.03], "600 K": [-0.38, -0.26, -0.14, -0.01], "900 K": [-0.61, -0.44, -0.26, -0.07]}, "conductivity_mass_in_electron_masses": {"300 K": [7.6, 7.6, 7.8, 10], "600 K": [14, 14, 14, 16], "900 K": [20, 20, 20, 23]}, "seebeck_mass_in_electron_masses": {"300 K": [5.2, 5.1, 5.1, 4.2], "600 K": [4.0, 4.0, 4.0, 3.6], "900 K": [3.6, 3.6, 3.6, 3.4]}, "highest_power_factor_over_relaxation_time_1e10_W_per_m_K2_s": {"300 K": 4.8, "600 K": 5.0, "900 K": 5.3}, "doping_at_that_power_factor_per_cm3": {"300 K": 4e+20, "600 K": 7e+20, "900 K": 1e+21}, "seebeck_coefficient_at_that_power_factor_microvolt_per_K": {"300 K": -191, "600 K": -195, "900 K": -206}, "gap_of_these_bands_eV": 6.43}, "structure": {"cell": {"a": 8.673, "c": 24.121}, "sites": [["Ba", "3a", 0, 0, 0], ["Zr", "6c", 0, 0, 0.1509], ["Zr", "6c", 0, 0, 0.3522], ["P", "18f", 0.0049, 0.2885, 0.7483], ["O", "18f", -0.0201, 0.1818, 0.8013], ["O", "18f", -0.0047, 0.8129, 0.9073], ["O", "18f", 0.0733, 0.223, 0.7002], ["O", "18f", 0.0573, 0.2194, 0.3989]], "relaxed_in": "r²SCAN", "starting_structure": "a measured one from the Crystallography Open Database"}, "ground_state": {"method": "r²SCAN", "program": "dft", "energy_above_hull_meV_per_atom": 0, "magnetic_order": "none"}, "notes_on_the_results": {"notes": ["The electrons are so heavy that they may hop rather than move in bands, which the calculation assumes.", "The bands are r²SCAN's, corrected by a fit to HSE06's own levels at 23 k-points. Near the edges the fit misses a point that is left out of it by about 2 meV, on average.", "The bands have a gap of 6.43 eV.", "Within 0.3 eV of their bottom, the conduction bands have minima at a point near k = (0, 0, 0.8) (2 valleys), at a point near k = (0.12, 0.28, 0.28) (one valley, 0.22 eV higher) and at Γ (one valley, 0.24 eV higher). Here k is in the reciprocal axes of the conventional cell. Valleys with a barrier of under 15 meV between them count as one. Where two bands cross, the interpolation can make the crossing look like a valley.", "The sums count the calculated bands' states within 1.2 eV of the band edges, with BoltzTraP2's limit on the Fermi function's argument (fd._FD_XMAX) set to 60. For the second set, our script finds the mean squared velocity at each energy in bins of 0.005 meV, on up to eight randomly shifted k-meshes.", "BoltzTraP2 interpolated the bands from 329 k-points that symmetry leaves distinct, and misses further points near the edges by about 1 meV. The crystal's lattice planes lie up to 8.0 Å apart, so each k-point near a band edge was put on a line of 16 across the zone, at right angles to those planes. As a check, the sums were repeated with lines of half as many, and with a Fourier series that is smoother from one line to the next, each time with other random shifts. That changes the given tables of Seebeck coefficients and conductivities by 2% or less, with a coefficient's size taken as at least 86 μV/K and at most 500.", "The highest power factor is sought among the dopings of 10¹⁷ to 10²¹ per cm³ that give the coefficient the carriers' own sign, and leave the Fermi level within 0.5 eV of the gap. At 900 K it is still rising at one of those limits."]}, "run_times": {"this_property": ["r²SCAN+SOC single point with band energies, 4 runs (35 atoms, 25 k-points): from 13 s (bands at 4 k-points) to 62 s (bands at 35 k-points) on 16 vCPUs (AMD EPYC), summing to 2.4 min.", "Gaussian-process model of a hybrid's correction to the bands, 3 runs: 1 to 2 s each on 4 vCPUs (AMD EPYC), summing to 4 s.", "HSE06+SOC single point with band energies, 4 runs (35 atoms, 2×2×2 k-mesh, light settings): from 44 s (bands at 1 k-point) to 2.5 min (bands at 6 k-points) on 32 vCPUs (AMD EPYC), summing to 7.3 min.", "r²SCAN+SOC single point with band energies, 5 runs (35 atoms, 25 k-points): from 73 s (bands at 60 k-points) to 6.5 min (bands at 61 k-points) on 16 vCPUs (Intel Xeon), summing to 17 min.", "BoltzTraP2, band interpolation and Boltzmann transport, 3 runs (35 atoms, 30 bands): from 49 s (165 irreducible k-points) to 52 s (329 irreducible k-points) on 4 vCPUs (AMD EPYC), summing to 2.5 min.", "BoltzTraP2, band interpolation and search for valleys (35 atoms, 30 bands, 34 irreducible k-points): 4 s on 4 vCPUs (AMD EPYC).", "Together these used 9.2 vCPU-hours."]}}